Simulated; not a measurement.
{"formula": "La2S3", "space_group": "Pnma", "property": "relaxed structure and ground state", "method": {"name": "rev-vdW-DF2", "program": "VASP 6.6.1", "in_general": "The crystal is relaxed with density functional theory in VASP, a plane-wave PAW code, using rev-vdW-DF2, a nonlocal van der Waals functional, with spin. DFT starts from a learned potential's guess (PET-MAD or PET-OMat) where that lies near the starting structure, and from the starting structure too where the guess goes far. A few collinear magnetic orders are tried wherever a moment survives, and the relaxation keeps the starting symmetry unless such an order lowers it. All this is at 0 K, for perfectly ordered crystals, without zero-point energy, spin–orbit coupling or a Hubbard U. VASP gives the energies, forces and stresses, and our own optimiser moves the atoms and the cell, with the stress corrected for the finite cutoff."}, "values": {"volume_Å3_per_atom": 24.7, "density_g_per_cm3": 5.03, "formation_energy_eV_per_atom": -2.321, "band_gap_eV": 0.95, "least_direct_gap_eV": 0.95, "magnetic_order": "none"}, "structure": {"cell": {"a": 7.558, "b": 4.142, "c": 15.777}, "sites": [["La", "4c", 0.1441, 0.25, 0.2046], ["La", "4c", 0.2646, 0.25, 0.9559], ["S", "4c", 0.009, 0.25, 0.39], ["S", "4c", 0.1458, 0.25, 0.78], ["S", "4c", 0.3712, 0.25, 0.567]], "relaxed_in": "rev-vdW-DF2", "starting_structure": "a measured one from the Crystallography Open Database", "before_relaxation": {"space_group": "Pnma", "cell": {"a": 7.66, "b": 4.22, "c": 15.95}, "sites": [["La", "4c", 0.146, 0.25, 0.204], ["La", "4c", 0.265, 0.25, 0.955], ["S", "4c", 0.009, 0.25, 0.391], ["S", "4c", 0.144, 0.25, 0.779], ["S", "4c", 0.371, 0.25, 0.566]]}}, "measured": ["Measured at an unlisted temperature: a = 7.660 Å, b = 4.220 Å and c = 15.950 Å (Materials Research Bulletin 4, 227, 1969; COD 1527122). The relaxed volume is 4.2% smaller. In the measured cell, the relaxed fractional coordinates put every atom within 0.03 Å of its measured place."], "notes_on_the_results": {"notes": ["Relaxed La₂S₃: space group Pnma, 20 atoms in the primitive cell, 24.70 Å³ per atom, 5.03 g/cm³", "Neighbours: La1 has 8 S at 2.87 to 3.14 Å. La2 has 7 S at 2.88 to 3.05 Å. S1 has 5 La at 2.88 to 3.14 Å. S2 has 5 La (2 at 2.87, 1 at 2.92 and 2 at 3.02 Å). S3 has 5 La (2 at 2.90 and 3 at 3.00 Å).", "Formation energy: −2.321 eV per atom, from double hcp La (space group P6_3/mmc) and orthorhombic S₈ (space group Fddd).", "Magnetism: no moments survive from a start with parallel spins.", "Band gap (rev-vdW-DF2): 0.95 eV, direct, at Γ."]}, "run_times": {"this_calculation": ["VASP, rev-vdW-DF2 single point, 3 runs (20 atoms): from 2.7 min (12 k-points, spin-polarised, light settings) to 3.8 min (48 k-points) on 32 vCPUs (AMD EPYC), summing to 10 min.", "The learned potential PET-OMat, finite-difference Hessian to precondition DFT's relaxation, 2 runs (20 atoms): 9 to 10 s each on 4 vCPUs (AMD EPYC).", "VASP, rev-vdW-DF2 relaxation, 2 runs (20 atoms): 5.7 min (24 k-points, 3 steps) and 8.8 min (12 k-points, 5 steps) on 32 vCPUs (AMD EPYC).", "VASP, rev-vdW-DF2 single point with band energies (20 atoms, 40 k-points, bands at 90 k-points): 8.8 min on 32 vCPUs (AMD EPYC).", "Together these used 18 vCPU-hours."]}}